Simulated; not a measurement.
{"formula": "Ca2CuAl", "space_group": "R3m", "property": "one free layer's structure and bands, and the energy to peel it off the crystal", "method": {"name": "r²SCAN+rVV10", "program": "dft", "known_error": "In our tests its exfoliation energies lay within the wide scatter of measurements for three crystals and 35% under the one measurement for a fourth, and of gapless layers only graphene has been compared, whose work function it put 0.3 eV too low."}, "notes": ["The layer's values leave out spin–orbit coupling.", "The layer was relaxed with about 14 Å of vacuum between its images, keeping its symmetry, and wasn't tested for distortions or unstable vibrations. Its cell is converged to about 0.3% by its stress, with any steps made between relaxations in fixed cells.", "The space group and the ground state are the bulk crystal's, as are the sizes of the errors in the later notes, though their warnings about the method hold for the layer too."], "caution": "Some of these results are doubtful; see the notes after them.", "values": {"exfoliation_energy_meV_per_Å2": 42.7, "exfoliation_energy_meV_per_atom": 170, "layer_band_gap_eV": 0.0, "layer_work_function_eV": 2.76, "layer_magnetic_order": "none", "layer_thickness_between_outermost_nuclei_Å": 3.64, "layer_strain_when_freed_percent": 0.9, "layer_spacing_in_the_crystal_Å": 7.19, "shortest_contact_between_layers_Å": 4.18}, "structure": {"free_layer": {"layer_group_in_its_standard_setting": "p-6m2", "cell": {"a": 4.328, "b": 4.328, "gamma": 120.0}, "columns": ["element", "x", "y", "height_Å"], "atoms": [["Ca", 0.0, 0.0, -1.822], ["Ca", 0.0, 0.0, 1.822], ["Cu", 0.3333, 0.6667, 0.0], ["Al", 0.6667, 0.3333, 0.0]], "relaxed_in": "r²SCAN+rVV10"}, "bulk_crystal": {"cell": {"a": 4.289, "c": 21.557}, "sites": [["Ca", "3a", 0, 0, 0], ["Ca", "3a", 0, 0, 0.177], ["Cu", "3a", 0, 0, 0.4211], ["Al", "3a", 0, 0, 0.7555]], "relaxed_in": "r²SCAN+rVV10", "starting_structure": "a calculated one from the Alexandria database"}}, "ground_state": {"method": "r²SCAN+rVV10", "program": "dft", "energy_above_hull_meV_per_atom": 75, "magnetic_order": "none"}, "notes_on_the_results": {"notes": ["Those differ slightly, which adds to the error of any difference between the runs, and can by itself fail a check.", "The shortest contact between the crystal's layers is Ca–Ca, which may be partly a chemical bond, unlike those in the van der Waals crystals of our tests."]}, "run_times": {"this_property": ["r²SCAN+rVV10 single point (4 atoms, 1,690 k-points): 46 s on 4 vCPUs (AMD EPYC).", "r²SCAN+rVV10 single point (4 atoms, 1,690 k-points): 25 s on 16 vCPUs (AMD EPYC).", "r²SCAN+rVV10 single point, 4 runs (4 atoms, 169 k-points, cell with vacuum): from 17 s to 92 s (spin-polarised) on 4 vCPUs (AMD EPYC), summing to 3.4 min.", "r²SCAN+rVV10 relaxation in a fixed cell, 3 runs (4 atoms, 169 k-points, cell with vacuum): from 39 s (3 steps) to 66 s (5 steps) on 4 vCPUs (AMD EPYC), summing to 2.5 min.", "r²SCAN+rVV10 single point with band energies (4 atoms, 169 k-points, bands at 90 k-points, cell with vacuum): 38 s on 4 vCPUs (AMD EPYC).", "Together these used 36 vCPU-minutes."]}}